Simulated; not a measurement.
{"formula": "NbS2", "space_group": "P6_3/mmc", "property": "magnetic ground state among collinear orders", "method": {"name": "r²SCAN+rVV10", "program": "dft", "known_error": "On metals with no moment on V to Ni or in an f shell in our tests, it told rightly whether a magnet has a net moment or is an antiferromagnet in 4 of 7, gave moments to 7 of 18 that have no magnetic order, and made weak magnets' moments several times too large. Its competing phases and elements may have used any of our builds. Put on one zero, their energies agreed within 0.13 meV per atom in nine of ten, but about one magnetic run in fifty ended in another state."}, "notes": ["A crystal with this formula and space group has been made, but this one began from another, predicted structure, and needn't have the same arrangement of atoms."], "values": {"magnetic_order": "none", "kind_of_order_is_decided_in_this_method": true, "net_moment_μB_per_formula_unit": 0.0}, "structure": {"cell": {"a": 3.374, "c": 12.941}, "sites": [["Nb", "2a", 0, 0, 0], ["S", "4f", "1/3", "2/3", 0.118]], "relaxed_in": "r²SCAN+rVV10", "starting_structure": "a calculated one from the Alexandria database"}, "ground_state": {"method": "r²SCAN+rVV10", "program": "dft", "energy_above_hull_meV_per_atom": 72}, "notes_on_the_results": {"notes": ["The crystal lies 72 meV per atom above another structure of this formula, one from the Materials Project in space group P6_3/mmc too but with its atoms arranged differently.", "No lower state came from starting with parallel or opposed spins. The first, coarse run had moments, which died in the relaxation."]}}